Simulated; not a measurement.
{"material": "amorphous Sn₂₉In₂₈Ga₂₆Si₁₇ oxide", "nominal_atomic_percent": {"Ga": 9.52, "In": 10.26, "O": 63.37, "Si": 6.23, "Sn": 10.62}, "how_its_cells_were_made": "The learned potential PET-MAD-S 1.6 cooled 6 melts of about 101 atoms (starting temperature 3600 to 3900 K) at 79 to 87 K/ps, with its pressure corrected to DFT's, to 45% of their starting temperature, and then to 300 K in a few ps. VASP, in r²SCAN+rVV10 without spin, then relaxed each glass's atoms and volume at 0 K. Springs kept the hot anions from pairing. So fast a quench leaves more disorder than a real glass has, and the composition may really crystallise or unmix.", "cell": "Number 1 of 6. One cell's values scatter about the glass's.", "atoms_in_the_cell": {"Ga": 10, "In": 10, "O": 64, "Si": 6, "Sn": 11}, "structure": {"method": "A learned potential's quench, last relaxed in r²SCAN+rVV10 by our DFT code.", "cubic_cell_side_angstrom": 10.967, "positions_angstrom": {"Ga": [[8.07, 1.19, 5.49], [2.63, 10.37, 5.13], [8.47, 5.4, 5.86], [5.67, 7.7, 7.88], [10.82, 10.95, 8.62], [0.8, 1.13, 3.29], [1.52, 5.91, 1.8], [1.26, 5.53, 9.71], [10.94, 2.62, 0.15], [6.81, 7.06, 0.06]], "In": [[8.99, 6.72, 2.64], [0.74, 5.84, 4.72], [4.46, 0.67, 3.16], [0.13, 2.94, 6.36], [10.06, 7.93, 7.78], [7.74, 9.86, 9.94], [1.91, 10.9, 0.3], [6.38, 1.03, 0.66], [9.34, 5.28, 9.18], [9.92, 3.49, 3.28]], "O": [[2.52, 10.78, 6.83], [4.1, 9.34, 1.98], [10.68, 1.99, 4.57], [0.92, 10.59, 2.04], [1.45, 6.02, 6.62], [9.96, 4.62, 5.15], [9.5, 8.83, 2.39], [5.89, 9.89, 0.17], [8.96, 2.82, 0.2], [4.87, 2.6, 4.07], [0.05, 2.29, 1.99], [5.44, 5.1, 3.89], [9.45, 9.68, 8.81], [5.46, 5.84, 8.68], [4.1, 1.26, 1.09], [7.93, 1.61, 7.31], [1.73, 3.44, 7.45], [10.93, 6.72, 9.2], [7.68, 6.47, 4.45], [2.56, 0.89, 3.94], [9.74, 3.61, 7.88], [6.39, 0.32, 2.64], [8.5, 6.03, 0.1], [1.38, 10.32, 9.32], [6.14, 9.16, 6.79], [8.98, 10.61, 5.44], [7.23, 7.78, 1.73], [5.12, 7.6, 4.01], [6.29, 0.53, 5.74], [6.4, 2.94, 1.57], [1.61, 7.8, 1.95], [4.07, 3.53, 10.59], [1.88, 2.03, 0.1], [4.76, 0.02, 8.73], [0.43, 10.52, 4.52], [8.75, 6.38, 7.38], [8.24, 10.72, 0.81], [10.87, 5.37, 2.45], [7.06, 9.31, 4.28], [3.32, 9.61, 10.52], [10.52, 7.4, 4.22], [3.78, 4.7, 6.18], [2.98, 3.55, 2.07], [4.49, 10.1, 4.71], [8.12, 2.28, 4.04], [2.4, 5.83, 0.2], [10.36, 1.37, 9.73], [10.8, 0.8, 6.96], [2.82, 5.36, 8.71], [6.98, 7.98, 9.36], [3.89, 8.05, 8.16], [0.08, 4.32, 10.37], [8.17, 4.61, 2.56], [4.76, 7.48, 0.1], [7.12, 1.01, 9.6], [5.95, 5.43, 0.47], [5.87, 6.47, 6.27], [5.12, 2.84, 7.79], [2.76, 5.95, 3.3], [2.17, 8.73, 4.37], [1.61, 3.9, 4.6], [0.06, 9.21, 6.63], [7.53, 4.02, 9.37], [7.11, 4.11, 5.85]], "Si": [[3.29, 2.68, 0.73], [6.05, 6.48, 4.63], [2.42, 4.85, 7.16], [10.5, 10.54, 5.89], [4.55, 9.06, 0.42], [6.0, 9.87, 5.36]], "Sn": [[4.26, 5.5, 10.29], [5.99, 1.12, 7.75], [8.69, 2.35, 9.07], [5.62, 4.58, 7.13], [7.62, 9.66, 2.4], [0.38, 8.93, 3.17], [6.64, 3.47, 3.55], [3.19, 9.85, 8.4], [3.46, 4.06, 4.0], [3.41, 7.88, 3.12], [7.57, 4.23, 0.52]]}}, "density": {"method": "The volume that VASP's r²SCAN+rVV10 gave after the learned potential's quench.", "known_error": "It was 4% from the measured density (root mean square) in 45 oxide glasses and dense films.", "g_per_cm3": 5.47}, "thermal_conductivity": {"method": "Calculated by the harmonic theory of Allen and Feldman, in r²SCAN+rVV10 without spin, by our plane-wave PAW DFT code. That relaxed the cell's atoms again at its volume, to 0.003 eV/Å, and found its force constants by perturbation theory, at 500 eV and Γ. They were interpolated to 4×4×4 wavevectors, with the long-ranged forces of the Born charges. A mode's diffusivity sums its couplings to the others by the heat flux, and we gave that sum's delta function a Gaussian's standard deviation of 1.1 meV, which is four spacings of the lower half of the modes. The modes have Bose–Einstein statistics, and the structure is frozen at every temperature. Anharmonicity, the long free paths of sound waves, any electrons' heat and a film's interfaces are left out.", "known_error": "It usually reads low, and it failed its check on films. For about 55 bulk oxide glasses at room temperature, it gave a median 0.8 of the measured value, and 0.65 to 1.1 for eight in ten. About a quarter of those were measured as diffusivities, which we multiplied by our own heat capacities. For 19 oxide and nitride films the median was 0.8 too, but that range was 0.5 to 1.6, and it predicted the changes between one laboratory's films no better than assuming none. In–Zn and In–Ga–Zn oxides read 0.45 to 0.75, and no oxide of Hf or Zr could be checked. Other temperatures are nearly unchecked, and the cold values can be much lower still, as Si₃N₄'s was at 100 K.", "at_300_k_w_per_m_k": 0.659, "along_x_y_and_z_at_300_k_w_per_m_k": [0.664, 0.678, 0.634], "by_temperature_w_per_m_k": {"100 K": 0.381, "150 K": 0.495, "200 K": 0.571, "250 K": 0.622, "300 K": 0.659, "400 K": 0.704, "500 K": 0.729, "600 K": 0.744}}, "dielectric_response": {"method": "Perturbation theory in r²SCAN+rVV10 by our DFT code, on a shifted 2×2×2 mesh, with the ions' part from the harmonic modes at Γ. One soft mode can dominate that part in a cell.", "known_error": "These weren't themselves checked against measurements. In 356 oxide cells both constants were a median 2% above those of a method in VASP, whose static constant erred by about 25% against measured oxides. That one was 1.6 to 1.8 times too high for five of nine films with much La or Zr, and only 0.4 to 0.6 of the four highest measured constants, those of Nb₂O₅, SrTa₂O₆, LaLuO₃ and a bismuth borate.", "electronic_dielectric_constant": 3.66, "static_dielectric_constant": 11.5, "mean_born_charges_e": {"Ga": 3.0, "In": 3.2, "O": -1.96, "Si": 3.37, "Sn": 3.94}}, "run_times": ["r²SCAN+rVV10 relaxation, perturbation theory with a field and Allen–Feldman sums in our DFT code (101 atoms): 564 s on 16 vCPUs (AMD EPYC)."]}